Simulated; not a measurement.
{"formula": "Li4Ga", "space_group": "R-3m", "property": "Bader charges", "method": {"name": "r²SCAN, with Bader's analysis of the density", "program": "our DFT code", "known_error": "In our tests on over 100 crystals, our DFT code's and VASP's mean charges of an element differed by 0.01 e in the median, and by about 0.3 e at most, in perchlorates, where our DFT code's match a calculation with all the electrons."}, "notes": ["A Bader charge is not an oxidation state: in a salt it's usually smaller, and in an alloy it also counts how the atoms share the space.", "Our own script averages the atoms' charges, and gives any maximum of the density on a bond between two like atoms of a non-metal or metalloid to those atoms.", "Electrons between the atoms, as in an electride, count as an atom's unless the density has a maximum there."], "values": {"mean_charges_e": {"Li": 0.83, "Ga": -3.34}, "mean_basin_volumes_Å3": {"Li": 4.1, "Ga": 65.8}}, "structure": {"cell": {"a": 4.54, "c": 13.841}, "sites": [["Li", "6c", 0, 0, 0.2005], ["Li", "6c", 0, 0, 0.391], ["Ga", "3a", 0, 0, 0]], "relaxed_in": "r²SCAN", "starting_structure": "a calculated one from the Alexandria database"}, "ground_state": {"method": "r²SCAN", "program": "our DFT code", "energy_above_hull_meV_per_atom": 4, "magnetic_order": "none"}, "notes_on_the_results": {"notes": ["The remaining notes are on the crystal's structure and ground state.", "The crystal's relaxation began in space group C2/m with 5 atoms in the primitive cell, and ended within 0.03 Å of the higher symmetry of space group R-3m."]}, "run_times": {"this_property": ["Our DFT code, r²SCAN single point with Bader charges (5 atoms, 1,089 k-points): 8 s on 4 vCPUs (AMD EPYC)."]}}